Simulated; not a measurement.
{"formula": "CsNaOs2O8", "space_group": "P-3m1", "property": "orbital make-up of the electronic states", "method": {"name": "r²SCAN, with Löwdin's projections of the states", "program": "our DFT code", "known_error": "In our tests on 61 crystals, our DFT code and VASP agreed within 0.05 eV on a centre and 1 point on a share nine times in ten, but another choice of orbitals often changes a share by 10 to 60% of itself, and typically moves a centre by 0.1 eV, or by 0.3 for an early metal's d and 0.7 for a metal's p."}, "notes": ["Our DFT code projects the states on free atoms' orbitals, made orthogonal by Löwdin's method, and our own script averages over energy, so counts and shares are approximate.", "A shell's centre is the mean energy of the middle 80% of its filled states, over all its element's atoms, and its marks are the means around their 10% and 90% points. Its count includes its share of the bonds, so a formally empty shell has one too.", "What a shell has below the lowest energy that is counted, as in the 2s bands of N, O and F, is left out, so its count can be short.", "Energies are from the valence-band top, and states are counted down to −12 eV, or −17 for Cs 5p. A shell may have gaps between its marks, so its centre is a mean and needn't be a level. Weight in a distant band can pull a mark far out, and the centre too.", "The shares of the highest filled and the lowest empty state are means over any states that are degenerate with them. Those within 0.3 eV can differ, since a flatter band nearby can outweigh that state.", "The rest of the states lies in shells that aren't named, such as most elements' outer s, or in no orbital, as between the atoms. Most metals' empty p shells aren't projected on, so their neighbours' counts and shares take in part of that weight.", "The empty d shell of Cs isn't projected on, so the other atoms' shares take in part of that weight.", "These states are calculated without spin–orbit coupling, which would split Cs 5p and Os 5d.", "The remaining notes are on the crystal's structure and ground state.", "The magnetic orders were compared without spin–orbit coupling, which is strong on Os, and can change which is lowest.", "r²SCAN can choose the wrong magnetic order, or give one to a crystal that really has none."], "caution": "The crystal's structure or ground state is in some doubt; see the notes after the results.", "values": {"filled_shells": {"Cs 5p": {"electrons_per_atom": 6.0, "centre_eV": -8.43, "lower_mark_eV": -8.8, "upper_mark_eV": -7.2}, "Os 5d": {"electrons_per_atom": 4.8, "centre_eV": -7.51, "lower_mark_eV": -8.1, "upper_mark_eV": -4.0}, "O 2p": {"electrons_per_atom": 4.7, "centre_eV": -5.04, "lower_mark_eV": -7.7, "upper_mark_eV": -3.4}}, "shares_within_0.3_eV_of_the_valence_band_top_percent": {"O 2p": 56, "Os 5d": 41, "the rest": 3}, "shares_within_0.3_eV_of_the_conduction_band_bottom_percent": {"O 2p": 55, "Os 5d": 42, "the rest": 4}, "shares_of_the_highest_filled_state_percent": {"O 2p": 57, "Os 5d": 41, "the rest": 2}, "shares_of_the_lowest_empty_state_percent": {"O 2p": 54, "Os 5d": 42, "the rest": 4}}, "structure": {"cell": {"a": 6.025, "c": 8.108}, "sites": [["Cs", "1a", 0, 0, 0], ["Na", "1b", 0, 0, 0.5], ["Os", "2d", "1/3", "2/3", 0.2513], ["O", "2d", "1/3", "2/3", 0.0362], ["O", "6i", 0.175, 0.825, 0.3182]], "relaxed_in": "r²SCAN", "starting_structure": "a calculated one from the Alexandria database"}, "ground_state": {"method": "r²SCAN", "program": "our DFT code", "energy_above_hull_meV_per_atom": 35, "magnetic_order": "antiferromagnetic", "kind_of_order_is_decided_in_this_method": false}, "notes_on_the_results": {"notes": ["The highest energy at which Cs 5p holds most of the states is −8.46 eV, and the next band begins 0.35 eV above that.", "The remaining notes are on the crystal's structure and ground state.", "The magnetic order is undecided, since the lowest states are too close to rank with confidence.", "In its magnetic order, a distortion strains the crystal by up to 1.0% and shifts atoms by up to 0.08 Å, which is averaged out in the structure that is given.", "Without a U, the gap in r²SCAN of a compound with moments on an open d shell can be several times too narrow."]}, "run_times": {"this_property": ["Our DFT code, r²SCAN single point with density of states (24 atoms, 6×6×6 k-mesh, 11×11×11 k-mesh for the density of states, spin-polarised): 8.0 min on 16 vCPUs (Intel Xeon)."]}}